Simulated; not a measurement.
{"fragment": "Ir(EtCp)(cod)", "formula": "IrC15H21", "covered_by": "CO*, 14 in the cell, or 7.7 a nm²", "abbreviations": {"EtCp": "ethylcyclopentadienyl, C7H9", "cod": "1,5-cyclooctadiene, C8H12"}, "face": "Ir(211)", "about": "Part of a network of reactions for the thermal atomic layer deposition of Ir on itself. The slab was cut from the crystal at rev-vdW-DF2's lattice (a = 3.859 Å), and is 8.5 Å thick, with its lowest 50% of atoms held. It has (111) terraces three atoms wide, between (100) steps. In rev-vdW-DF2's tests of this slab with Cl, CO and an adatom, a finer k-mesh than the energies' moved an energy of adsorption by up to 0.008 eV (0.4%), a wider cell (where the site was the same) by 0.009 eV (0.5%), and more held layers by 0.02 eV (1.2%), where the percentages are of those energies' mean size.", "method": "Plane-wave PAW DFT in our DFT code. rev-vdW-DF2 made the structures and vibrations, from starts that learned potentials proposed, and r²SCAN+rVV10, optB88-vdW and RPBE are single points on those structures. optB88-vdW is close kin to rev-vdW-DF2, so their agreement shows little. RPBE has no dispersion, so it binds large fragments too weakly, to the slab and to each other. A star marks what is adsorbed. Energies are electronic, with no zero-point energy unless they say so. PET-MAD ran with D3 dispersion. The slab is Ir120, with its lowest 60 atoms held, in a cell of 1.82 nm² by 30 Å, with a dipole correction. Its k-mesh is 2×2 shifted for structures and 2×2 shifted for energies, which are extrapolated from a Gaussian smearing of 0.2 eV. Each energy had a search for lower electronic states. rev-vdW-DF2's also tested for a magnet, and the other methods have spin only where it found one. In a bond or a structure the slab's atoms are marked (s) and the layer's (l), and z is from the slab's highest atom under the layer alone. Atoms count as bonded within 1.22 times the sum of their covalent radii plus 0.1 Å, and hollows of different stacking aren't told apart. Wavenumbers are with the slab held still, so by the reduced mass the stretch of a bond to one of its atoms is too low, by up to about half where that atom is much the lighter. The layer is held still too, so the stretch of a heavy atom's bond to one of its light atoms can be several times too low. The layer's copies are spectators, and whatever the equation names is added to them. Every structure has that same count, which stay whole on the slab but are arranged anew, and its energy is taken against the layer alone, as its own search arranged it, which needn't be the lowest way. What is added can squeeze the spectators into the rest of a small cell, which can cost more than on a wide face at this coverage. Only a metal atom that is added, bare or in a complex, may bond to spectators, and not if one of its ligands is their like. Any other bond to one counts as another species, and so as another step. Whether such a layer would form, or last at a process's temperature, isn't tested here.", "the_layer_alone_in_rev-vdW-DF2": {"copies_by_their_bonds": {"C to 1 Ir": 14}}, "known_errors": ["Against 9 binding energies of H, O and small molecules on Ru, Rh and Ir, derived from measurements, the mean absolute error was 0.33 eV (29% of the mean size) in rev-vdW-DF2, 0.49 (43%) in r²SCAN+rVV10, 0.33 (29%) in optB88-vdW and 0.29 (25%) in RPBE. In rev-vdW-DF2, all of them were too strong. RPBE's error is mostly that of NH₃ and two alkanes, which it binds too weakly or not at all. In rev-vdW-DF2, 7 differences between them of over 0.2 eV (0.61 on average) were 25% off, and 100% had the right sign. So rev-vdW-DF2 missed our pass mark (0.2 eV and 25%, with differences under 50% off and 85% right in sign). Trends between faces are barely tested. No measured case had a halogen, a precursor or a large ligand, or was on Mo or a compound.", "In all 26 whole reactions that were checked against tabulated enthalpies (of metal halides, carbonyls and RuO₄), all four methods put the way from the gaseous precursor to the film too far uphill, by a mean 1.6 to 1.9 eV a molecule (47% to 57% of the mean size). Their spread doesn't show this error, and how it's shared among the steps is unknown.", "That check is of clean faces. Among spectators only two values were checked, water's binding among O on Ru and CO's barrier to burning among O on Rh (with 0.44 of a layer, against the measured 0.5), and the mean absolute error was 0.18 eV (20% of the mean size) in rev-vdW-DF2, 0.33 (37%) in r²SCAN+rVV10, 0.18 (21%) in optB88-vdW and 0.27 (30%) in RPBE. These are too few for a pass.", "A lower arrangement may exist. A fragment that is no step's reactant has seldom had such a start.", "Of 161 random states and tops on covered faces, a search twice as long from another seed found one lower by over 0.1 eV for 29 (18%), by 1.12 eV at most, and only a higher one for 25. It found one for 1 of the 2 that had none.", "In 14 random cases with no spin in the narrower cells, VASP's r²SCAN+rVV10 gave the saddles' heights over their two ends within 0.008 eV of this program's on average (1.0% of their mean size), and 0.04 eV at worst."], "search": "The learned potential PET-MAD relaxed 56 starts, and then 32 changes to the lowest. The starts brought the free molecule down onto the layer or into a hole in it, or took its poses from the clean face, so a lower form may lie behind a barrier. One more had DFT's state on the clean face, held while the spectators settled. Another learned potential relaxed the lowest again. DFT relaxed 6 of the proposed structures.", "reaction": "Ir(EtCp)(cod)(g) → Ir(EtCp)(cod)*", "its_energy_eV": {"covered": {"rev-vdW-DF2": -1.88, "r²SCAN+rVV10": -2.32, "optB88-vdW": -2.07, "RPBE": 0.78, "range": "3.10 eV, 176% of their mean size (0.44 eV without RPBE)", "signs": "differ, but only by RPBE's"}, "clean": {"rev-vdW-DF2": -4.35, "r²SCAN+rVV10": -5.14, "optB88-vdW": -4.16, "RPBE": -0.61}}, "rise_from_the_clean_face_eV": {"rev-vdW-DF2": 2.47, "r²SCAN+rVV10": 2.83, "optB88-vdW": 2.08, "RPBE": 1.39, "range": "1.44 eV, 66% of their mean size (0.75 eV without RPBE)", "signs": "agree"}, "in_rev-vdW-DF2": {"bonded": "C to 1 Ir (×3)", "bonded_on_the_clean_face": "Ir to 5 Ir; C to 1 Ir (×5)", "bonds_to_the_slab_Å": {"C12–Ir(s)": [2.16], "C14–Ir(s)": [2.17], "C16–Ir(s)": [2.31]}, "own_bonds_Å": {"C2–C6": 1.53, "Ir1–C9": 2.24, "C6–C9": 1.49, "Ir1–C10": 2.2, "C9–C10": 1.43, "Ir1–C12": 2.44, "C10–C12": 1.5, "Ir1–C14": 2.37, "C12–C14": 1.49, "Ir1–C16": 2.34, "C9–C16": 1.45, "C14–C16": 1.49, "Ir1–C18": 2.15, "Ir1–C20": 2.15, "C18–C20": 1.43, "C20–C22": 1.51, "C22–C25": 1.54, "Ir1–C28": 2.12, "C25–C28": 1.52, "Ir1–C30": 2.12, "C28–C30": 1.43, "C30–C32": 1.51, "C18–C35": 1.52, "C32–C35": 1.54}, "bader_charge_e": 0.51, "bader_charges_e": {"Ir1": 0.53, "C2": 0.03, "C6": 0.07, "C9": -0.05, "C10": -0.15, "C12": -0.14, "C14": -0.18, "C16": -0.17, "C18": -0.08, "C20": -0.09, "C22": 0.06, "C25": 0.05, "C28": -0.08, "C30": -0.06, "C32": 0.06, "C35": 0.05}, "work_function_eV": {"the_layer_alone": 6.36, "with_it": 4.92}, "wavenumbers_cm-1": "30 39 49 54 60 83 90 114 132 159 167 183 190 239 252 256 265 316 336 357 384 397 415 429 466 480 512 532 547 572 610 677 686 743 764 775 787 797 820 822 826 853 863 886 889 894 901 930 942 961 969 969 988 992 995 1004 1043 1050 1058 1073 1144 1147 1156 1167 1197 1204 1214 1218 1232 1235 1267 1281 1284 1286 1315 1318 1339 1349 1351 1363 1406 1410 1423 1423 1435 1439 1443 1448 1457 1468 2880 2911 2912 2952 2956 2963 2968 2973 2980 2994 3000 3007 3010 3016 3028 3032 3052 3074 3096 3161 3190", "to_the_nearest_spectators_Å": ["H13–O(l) 2.26", "H17–C(l) 2.28", "H3–O(l) 2.51"], "structure_Å": "Ir1 0.00 0.00 4.05; C2 -3.67 0.76 3.97; H3 -4.66 0.57 4.40; H4 -3.75 1.65 3.33; H5 -2.97 0.99 4.79; C6 -3.19 -0.47 3.19; H7 -3.83 -0.61 2.29; H8 -3.29 -1.39 3.79; C9 -1.77 -0.35 2.72; C10 -0.81 -1.40 2.55; H11 -0.98 -2.44 2.81; C12 0.38 -0.89 1.81; H13 1.37 -1.31 1.98; C14 0.21 0.59 1.76; H15 1.04 1.29 1.77; C16 -1.18 0.87 2.22; H17 -1.59 1.84 2.49; C18 0.06 1.60 5.48; H19 -0.52 2.44 5.06; C20 1.36 1.40 4.94; H21 1.69 2.12 4.18; C22 2.48 0.67 5.64; H23 3.26 0.46 4.89; H24 2.95 1.33 6.40; C25 2.02 -0.66 6.27; H26 2.86 -1.36 6.30; H27 1.70 -0.51 7.32; C28 0.88 -1.29 5.48; H29 1.14 -2.22 4.96; C30 -0.51 -1.10 5.78; H31 -1.19 -1.92 5.52; C32 -1.01 -0.21 6.90; H33 -0.87 -0.71 7.87; H34 -2.10 -0.10 6.77; C35 -0.35 1.18 6.89; H36 -1.05 1.93 7.29; H37 0.53 1.20 7.54; Ir(s) -0.34 -1.63 -0.09; Ir(s) -0.89 0.99 -0.07; O(l) 3.57 -1.79 2.26; C(l) -0.68 3.77 1.69; O(l) -6.59 0.21 2.83"}, "notes": ["Ir(EtCp)(cod)* is bound differently on the clean face (Ir to 5 Ir; C to 1 Ir (×5)), so the two faces' values are of unlike states."], "notes_on_the_results": {"doubts": ["Ir(EtCp)(cod)* on the clean face has a ring that lies on the slab, and holds its Ir by only one carbon, so it's well on the way to splitting."]}, "run_times": ["a search for a fragment's layers with the learned potential PET-MAD (196 atoms): 5,091 s on 16 vCPUs (AMD EPYC).", "anneals by molecular dynamics, and relaxations with a learned potential, and not DFT (148 atoms): 40 s on one shared H100.", "relaxations with a learned potential, and not DFT, 2 runs (148 to 185 atoms): 1 to 2 s each on one shared H100.", "rev-vdW-DF2 relaxation of a slab in our DFT code, 10 runs (148 to 185 atoms): 504 to 2,349 s each on 16 vCPUs (AMD EPYC, Intel Xeon).", "rev-vdW-DF2 single point on a slab in our DFT code, with a search for lower electronic states, 3 runs (148 atoms): 193 to 638 s each on 16 vCPUs (AMD EPYC, Intel Xeon).", "a search for a fragment's poses with the learned potential PET-MAD (157 atoms): 911 s on 16 vCPUs (AMD EPYC).", "a search for a fragment's poses among spectators with the learned potential PET-MAD (185 atoms): 801 s on 16 vCPUs (AMD EPYC).", "a search for spectators' places around a held fragment with the learned potential PET-MAD (185 atoms): 261 s on 16 vCPUs (AMD EPYC).", "r²SCAN+rVV10 single point on a slab in our DFT code, with a search for lower electronic states, 2 runs (148 to 185 atoms): 508 to 937 s each on 16 vCPUs (Intel Xeon).", "optB88-vdW single point on a slab in our DFT code, with a search for lower electronic states, 2 runs (148 to 185 atoms): 264 to 339 s each on 16 vCPUs (Intel Xeon).", "RPBE single point on a slab in our DFT code, with a search for lower electronic states, 2 runs (148 to 185 atoms): 79 to 94 s each on 16 vCPUs (AMD EPYC).", "a run of our DFT code that needed more memory (185 atoms): 1,362 s on 16 vCPUs (Intel Xeon).", "rev-vdW-DF2 single point on a slab in our DFT code, with a search for lower electronic states (185 atoms): 387 s on 32 vCPUs (AMD EPYC).", "rev-vdW-DF2 force constants of an adsorbate by finite differences in our DFT code, 7 runs (185 atoms): 1,647 to 5,353 s each on 16 vCPUs (AMD EPYC, Intel Xeon)."]}